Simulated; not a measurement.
{"formula": "Cs2V3O8", "space_group": "P4bm", "property": "relaxed structure and formation energy", "method": {"name": "r²SCAN+U (U = 1 eV on V)", "program": "dft", "known_error": "On oxides and halides with a U in our tests, it missed measured formation enthalpies by 0.03 eV per atom and volumes by 1% on average. Its competing phases and elements may have used any of our builds. Put on one zero, their energies agreed within 0.13 meV per atom in nine of ten, but about one magnetic run in fifty ended in another state."}, "notes": ["A learned potential took the relaxation's first steps, and DFT finished it. No distortion of lower symmetry was looked for, except any that an order of spins or orbitals brings, so the crystal may be unstable against one.", "The hull is built from a list of measured and predicted phases of these elements, in the same method. Most of those were relaxed by a learned potential and then loosely by DFT, which in a few left the potential's cell as it was.", "The energies of the metals with a U, and of O₂, F₂ and Cl₂, each have a shift that is fitted to measured formation enthalpies.", "A label such as V1 counts that element's sites, in the structure's order.", "The formation energy is relative to bcc Cs, V's fitted energy and O₂'s fitted energy.", "Our list of phases has no other structure of this formula, so none was compared.", "In our tests on six oxides and oxyhalides of Ti or V with one d electron, the gap in r²SCAN with a U was 0.1 to 0.7 eV too narrow in three, but about 0.8 too wide in the three whose measured gaps are only 0.1 to 0.2 eV.", "r²SCAN+U can choose the wrong magnetic order, or give one to a crystal that really has none.", "A U can give moments to a compound with one d electron that really has none, as it does the metal SrVO₃, and VO₂, whose ions really pair."], "caution": "Some of these results are doubtful; see the notes after them.", "structure": {"cell": {"a": 8.92, "c": 6.088}, "sites": [["Cs", "4c", 0.171, 0.671, 0], ["V", "2a", 0, 0, 0.4744], ["V", "4c", 0.3667, 0.8667, 0.4772], ["O", "2a", 0, 0, 0.7376], ["O", "2b", 0.5, 0, 0.3704], ["O", "4c", 0.3709, 0.8709, 0.745], ["O", "8d", 0.0839, 0.1933, 0.3786]], "relaxed_in": "r²SCAN+U (U = 1 eV on V)", "before_relaxation": {"source": "a measured one from the Crystallography Open Database", "space_group": "P4bm", "cell": {"a": 8.945, "c": 6.003}, "sites": [["Cs", "4c", 0.171, 0.671, 0], ["V", "2a", 0, 0, 0.4712], ["V", "4c", 0.3669, 0.8669, 0.474], ["O", "2a", 0, 0, 0.74], ["O", "2b", 0.5, 0, 0.365], ["O", "4c", 0.3721, 0.8721, 0.7457], ["O", "8d", 0.0844, 0.1947, 0.3764]]}}, "values": {"formation_energy_eV_per_atom": -2.466, "energy_above_hull_meV_per_atom": 0, "band_gap_eV": 1.77, "gap_is_direct": true, "least_direct_gap_eV": 1.77, "density_g_per_cm3": 3.75, "volume_Å3_per_atom": 18.63, "magnetic_order": "ferromagnetic", "kind_of_order_is_decided_in_this_method": false, "net_moment_μB_per_formula_unit": 1.0, "dimensions_of_bonding": 3, "is_polar": true, "nearest_neighbours_Å": {"V–O": 1.6, "Cs–O": 2.96}, "neighbours": {"Cs": "10 O at 2.96 to 3.67 Å [3 more O at 4.37 to 4.40 Å]", "V1": "5 O (1 at 1.60 and 4 at 1.97 Å) [VO₅ square pyramid]", "V2": "4 O (1 at 1.63, 2 at 1.72 and 1 at 1.80 Å) [VO₄ tetrahedron, uneven bonds]", "O1": "1 V at 1.60 Å and 4 Cs at 3.67 Å", "O2": "2 V at 1.80 Å (138° apart) and 2 Cs at 3.12 Å", "O3": "1 V at 1.63 Å and 3 Cs (1 at 2.96 and 2 at 3.12 Å)", "O4": "2 V at 1.72 and 1.97 Å (142° apart) and 2 Cs at 3.18 and 3.46 Å"}, "shortest_distances_of_other_pairs_Å": {"V–V": 3.36, "Cs–V": 3.81}, "lowest_mixture_of_other_formulas": [{"formula": "CsV2O5", "space_group": "P2_1/c", "share_of_atoms": 0.615, "formation_energy_eV_per_atom": -2.47, "structure_is_from": "the Materials Project"}, {"formula": "CsVO3", "space_group": "Pbcm", "share_of_atoms": 0.385, "formation_energy_eV_per_atom": -2.439, "structure_is_from": "the Materials Project"}], "energy_above_that_mixture_meV_per_atom": -8}, "measured": ["Measured at 294 K: a = 8.945 Å and c = 6.003 Å (Yeon et al., Inorganic Chemistry, 2013; COD 4334972). The relaxed volume is 0.8% larger. In the measured cell, the relaxed fractional coordinates put every atom within 0.03 Å of its measured place.", "Measured: volume 18.47 Å³/atom (294 K, diffraction)."], "notes_on_the_results": {"notes": ["The lowest orders that were compared lie within 1 meV per magnetic atom of each other, so in this method the crystal would order only below about 10 K, if at all, unless other pairs of spins couple more strongly.", "Through its 5 O, V1 shares corners with 4 V (V–O–V 142°). Through its 4 O, V2 shares corners with 3 V (V–O–V 138 to 142°). That count leaves out Cs.", "The relaxed crystal is itself among the listed phases, one from the Materials Project, and the Materials Project or the COD lists a sample in its space group.", "The magnetic order is undecided, since the lowest states are too close to rank with confidence.", "Occupations of the d shells' natural orbitals, out of 1 for each spin, with U = 1 eV on V: V1, majority 0.94, 0.37, 0.29 × 2, 0.24 and minority 0.32, 0.24 × 2, 0.23, 0.09; V2, majority 0.38, 0.34, 0.33, 0.31 × 2 and minority 0.37, 0.33, 0.31, 0.30, 0.29.", "The electrons with a U may settle in several states, and this is the lowest that a search found in this cell.", "The band gap is direct, at Γ. Both edges of the gap belong to the majority spin."]}, "run_times": {"relaxation_and_ground_state": ["The learned potential PET-OMat, first guess at the structure, which DFT may not use (26 atoms): 10 s on 4 vCPUs (AMD EPYC).", "r²SCAN+U single point, 9 runs: from 10 s (26 atoms, 16 k-points, light settings) to 50 s (52 atoms, 8 k-points, spin-polarised, light settings) on 4 vCPUs (AMD EPYC), summing to 4.8 min.", "r²SCAN+U single point, 6 runs (spin-polarised): from 28 s (52 atoms, 8 k-points, light settings) to 75 s (52 atoms, 64 k-points) on 16 vCPUs (AMD EPYC), summing to 4.1 min.", "r²SCAN+U search for the lowest filling of the orbitals, 2 runs (26 atoms, 8 k-points, spin-polarised, light settings): 28 to 30 s each on 4 vCPUs (AMD EPYC).", "r²SCAN+U relaxation (26 atoms, 24 k-points, spin-polarised, 7 steps): 29 s on 16 vCPUs (AMD EPYC).", "r²SCAN+U single point with band energies, 2 runs (26 atoms, 128 k-points, spin-polarised): 32 s (bands at 5 k-points) and 64 s (bands at 59 k-points) on 16 vCPUs (AMD EPYC).", "Together these used 2.0 vCPU-hours."]}}